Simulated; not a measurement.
{"formula": "MgZr3C", "space_group": "Cmcm", "property": "relaxed structure and formation energy", "method": {"name": "r²SCAN", "program": "dft", "known_error": "On alloys and other crystals with few anions or none in our tests, it missed measured formation enthalpies by 0.05 eV per atom and volumes by 1.5% on average. Its competing phases and elements may have used any of our builds. Put on one zero, their energies agreed within 0.13 meV per atom in nine of ten, but about one magnetic run in fifty ended in another state."}, "notes": ["A learned potential took the relaxation's first steps, and DFT finished it. No distortion of lower symmetry was looked for, except any that an order of spins or orbitals brings, so the crystal may be unstable against one.", "The hull is built from a list of measured and predicted phases of these elements, in the same method. Most of those were relaxed by a learned potential and then loosely by DFT, which in a few left the potential's cell as it was.", "In our tests the cohesive energies of 22 transition metals missed by 0.4 eV per atom on average, and a compound carries its elements' errors in proportion.", "The states at the Fermi level are averaged over about 0.1 eV.", "A label such as Zr1 counts that element's sites, in the structure's order.", "The formation energy is relative to hcp Mg, ω-Zr (lower in r²SCAN than its usual form) and graphite.", "Our list of phases has no other structure of this formula, so none was compared."], "structure": {"cell": {"a": 3.367, "b": 12.393, "c": 9.31}, "sites": [["Mg", "4c", 0, 0.2553, 0.25], ["Zr", "4c", 0, 0.9685, 0.25], ["Zr", "8f", 0, 0.379, 0.5358], ["C", "4a", 0, 0, 0]], "relaxed_in": "r²SCAN", "before_relaxation": {"source": "a calculated one from the Alexandria database", "space_group": "Cmcm", "cell": {"a": 3.369, "b": 12.418, "c": 9.338}, "sites": [["Mg", "4c", 0, 0.2551, 0.25], ["Zr", "4c", 0, 0.9693, 0.25], ["Zr", "8f", 0, 0.3789, 0.5355], ["C", "4a", 0, 0, 0]]}}, "values": {"formation_energy_eV_per_atom": -0.392, "energy_above_hull_meV_per_atom": 62, "cohesive_energy_eV_per_atom": 5.67, "band_gap_eV": 0.0, "states_at_fermi_level_per_eV_per_atom": 0.74, "unenhanced_sommerfeld_coefficient_mJ_per_K2_per_mol_of_atoms": 1.76, "density_g_per_cm3": 5.3, "volume_Å3_per_atom": 19.42, "magnetic_order": "none", "dimensions_of_bonding": 3, "is_polar": false, "nearest_neighbours_Å": {"Zr–C": 2.28, "Mg–Zr": 3.07}, "neighbours": {"Mg": "9 Zr (8 at 3.07 to 3.13 and 1 at 3.55 Å) and 2 Mg at 3.37 Å", "Zr1": "2 C at 2.36 Å (161° apart), 3 Mg (2 at 3.13 and 1 at 3.55 Å) and 10 Zr (4 at 3.22, 4 at 3.34 and 2 at 3.37 Å)", "Zr2": "2 C at 2.28 Å (95° apart), 3 Mg (1 at 3.07 and 2 at 3.10 Å) and 9 Zr at 3.07 to 3.67 Å", "C": "6 Zr (4 at 2.28 and 2 at 2.36 Å) [CZr₆ octahedron, angles 85 to 95°]"}, "lowest_mixture_of_other_formulas": [{"formula": "Zr2C", "space_group": "Fd-3m", "share_of_atoms": 0.6, "formation_energy_eV_per_atom": -0.741, "structure_is_by_analogy": true}, {"formula": "MgZr", "space_group": "P4/nmm", "share_of_atoms": 0.4, "formation_energy_eV_per_atom": -0.023, "structure_is_from": "OQMD"}], "energy_above_that_mixture_meV_per_atom": 62}, "notes_on_the_results": {"notes": ["No lower state came from starting with parallel or opposed spins. The first, coarse run had moments, which died in the relaxation."]}, "run_times": {"relaxation_and_ground_state": ["The learned potential PET-MAD, first guess at the structure, which DFT may not use (10 atoms): 6 s on 4 vCPUs (AMD EPYC).", "r²SCAN single point, 9 runs (10 atoms): from 15 s (180 k-points, light settings) to 68 s (180 k-points, spin-polarised, light settings) on 4 vCPUs (Intel Xeon), summing to 5.7 min.", "r²SCAN single point, 3 runs (spin-polarised, light settings): from 14 s (10 atoms, 180 k-points) to 45 s (20 atoms, 96 k-points) on 16 vCPUs (Intel Xeon), summing to 92 s.", "r²SCAN relaxation, 2 runs (10 atoms, 180 k-points, spin-polarised, 6 steps): 23 to 25 s each on 16 vCPUs (Intel Xeon).", "r²SCAN single point with band energies (10 atoms, 288 k-points, bands at 242 k-points): 10 s on 16 vCPUs (Intel Xeon).", "Together these used 63 vCPU-minutes."]}}